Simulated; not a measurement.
{"title": "On CuCl₂(001), one Cu atom takes 1 C₂H₅ in exchange for the surface's halide", "sort": "ligand exchange", "process": "A model of a step in thermal atomic layer etching. Materials and reagents are varied systematically, so this pair needn't be a known or workable etch.", "surface": "CuCl₂(001). The reacting atom is one of the top Cu atoms, chosen for its low coordination. It starts with 4 Cl as neighbours, of which no Cl is terminal.", "notation": "Each energy is that of its equation's right side less the left, so it's negative where energy is released. What isn't in square brackets is a gas.", "series": [{"series": "On chlorides, heavier halides and chlorinated surfaces, a metal atom takes 1 C₂H₅ in exchange for the surface's halide", "what_changes": "the surface", "here": "CuCl₂(001)"}, {"series": "On CuCl₂(001), one Cu atom takes 1 of an anionic ligand in exchange for the surface's halide", "what_changes": "the ligand", "here": "C₂H₅"}, {"series": "On CuCl₂(001), one Cu atom takes one C₂H₅ after another", "what_changes": "their number", "here": 1}], "method": {"slab": "The slab was cut from the crystal, at r²SCAN+rVV10's lattice, as a stoichiometric and nonpolar one whose ending the learned potential PET-MAD chose. Both its sides were relaxed in r²SCAN+rVV10 before its lowest atoms were held. Its ions start in high spin, all parallel. The searches for lower electronic states keep that order, and no Hubbard U is used. For this record DFT relaxed all but the 30 held atoms of the slab's 90 (Cu₃₀Cl₆₀), in a periodic cell of 13.04 by 13.04 Å at 101° (1.67 nm²) that is 27.5 Å high.", "dft": "Plane-wave PAW DFT in our DFT code, with a cutoff of 570 eV (around which the plane waves fade out), the Γ point alone, Gaussian smearing of 0.02 eV and a dipole correction. Each gas is one molecule in a box, at the same cutoff. Structures were converged on r²SCAN+rVV10's own forces, to 0.03 eV/Å unless a doubt says otherwise, by our optimiser, in which a learned potential only chooses the next point. Each energy is then a single point with a search for lower electronic states, magnetic ones included. The values in HSE06-D3(BJ), rev-vdW-DF2 and RPBE are such single points on r²SCAN+rVV10's structures, and not those methods' own minima or saddles. RPBE has no dispersion term, so can put a state that dispersion binds, as it does a large adsorbed molecule, far too high.", "search": "Each changed surface was searched with the potential PET-MAD-S 1.6, learned from r²SCAN without spin, with D3(BJ) added, in 144 to 480 relaxations from random starts, short hot dynamics, ligands placed anew and hops of anions. The lowest forms were then annealed and ranked again by a second learned potential, for further starts. Only forms in which every ligand is whole and bonded to the reacting atom, and no other metal atom has moved by over 1.6 Å, were counted. Those counts include a deeper search, from new starts and with more moves of anions, for the surface without its Cu atom and 2 Cl. The vacancy was also searched without the limit on moves, which gained 0.1 eV at most. Molecules' shapes and spins were searched with the learned potential OrbMol-v2. DFT relaxed the lowest one or few of each, and its own lowest is given. A lower form may exist.", "crystal": "The bulk crystal is CuCl₂ in the space group C2/m, relaxed in r²SCAN+rVV10, with a 7×7×4 mesh of k-points. It starts as a ferromagnet, and its largest moment in μB ends at 0.7 in HSE06-D3(BJ), 0.5 in RPBE, 0.5 in rev-vdW-DF2 and 0.6 in r²SCAN+rVV10."}, "known_errors": ["This sort missed our check against the temperatures at which chlorosilanes and TiCl₄ begin to etch fluoride powders, which tests only an order. Over 17 cases, the energy of an atom's whole removal from one flat face in r²SCAN+rVV10 put 28 of 38 like pairs (74%) in the measured order, where the mark was 75% and chance gives 50%. Those cases rest on seven slabs, and no other ligand or sort of surface was tested.", "A search with twice the effort and another seed led DFT to a form of one of the changed surfaces over 0.1 eV lower in 11 of 46 repeated cases (by up to 1.33 eV). Those repeats were made without any deeper search. On halides, slabs with 1.5 to 2.1 times the atoms changed 12 cases' energies by 0.076 eV on average (2.1% of their mean size), and by at most 0.22. VASP, on the same structures and where it found the same total moments, changed 26 cases' energies by 0.035 eV on average (1.3% of their mean size), and by at most 0.18. A finer k-mesh changed 24 cases' energies by 0.007 eV on average (0.2% of their mean size), and by at most 0.08.", "With two or more ligands on the atom, one search alone can miss a far lower form. ", "Molecules and crystals passed our check of the changes between like cases, against measured or tabulated enthalpies, which include the vibrations that these energies lack. r²SCAN+rVV10's mean errors, with their shares of the enthalpies' mean size, were 0.17 eV (5%) for 19 sublimations of halides, 0.10 eV (9%) for 13 gaseous dimers and adducts, 0.31 eV (33%) for 9 gas reactions that each exchange two to four F for Cl (half of it from InF₃ alone) and 0.33 eV (35%) for 4 reactions that form gaseous acetylacetonates. In the first two groups its values mostly lie above the enthalpies. On r²SCAN+rVV10's structures the four shares were 4, 8, 50 and 52% in HSE06-D3(BJ); 11, 10, 39 and 46% in rev-vdW-DF2; 43, 42, 41 and 53% in RPBE; 4, 5, 35 and 24% in ωB97M-V.", "Energies are electronic ones, extrapolated to no smearing, with no zero-point, thermal or entropy terms and no spin–orbit coupling. They hold for this slab and coverage, and the slab's size wasn't varied for this case.", "These are differences between minima. No barrier was calculated, nor any decomposition of the ligands, and each gas is the one written molecule, though some would condense or form larger ones."], "doubts": ["Some of these results are doubtful; see the notes after them."], "values": [{"quantity": "energy to take up the last ligand from its acid", "definition": "[the starting surface] + C₂H₆ → [the surface with 1 C₂H₅ on its Cu atom and 1 Cl fewer] + HCl", "eV": {"r²SCAN+rVV10": 1.46, "HSE06-D3(BJ)": 1.95, "rev-vdW-DF2": 0.89, "RPBE": 1.2}, "agreement": "The 3 methods with dispersion agree on the sign, and span 1.06 eV, or 73% of r²SCAN+rVV10's value. RPBE, without dispersion, has the same sign as r²SCAN+rVV10."}, {"quantity": "energy for the atom to leave with its ligands", "definition": "[the surface with 1 C₂H₅ on its Cu atom and 1 Cl fewer] → [the surface without its Cu atom and 2 Cl] + CuCl(C₂H₅)", "eV": {"r²SCAN+rVV10": 3.48, "HSE06-D3(BJ)": 3.1, "rev-vdW-DF2": 3.19, "RPBE": 1.38}, "agreement": "The 3 methods with dispersion agree on the sign, and span 0.38 eV, or 11% of r²SCAN+rVV10's value. RPBE, without dispersion, has the same sign as r²SCAN+rVV10."}, {"quantity": "energy for the atom to leave as its plain halide", "definition": "[the starting surface] → [the surface without its Cu atom and 2 Cl] + CuCl₂", "eV": {"r²SCAN+rVV10": 3.57, "HSE06-D3(BJ)": 3.71, "rev-vdW-DF2": 2.79, "RPBE": 1.26}, "agreement": "The 3 methods with dispersion agree on the sign, and span 0.92 eV, or 26% of r²SCAN+rVV10's value. RPBE, without dispersion, has the same sign as r²SCAN+rVV10."}, {"quantity": "energy of the whole removal from this site", "definition": "[the starting surface] + C₂H₆ → [the surface without its Cu atom and 2 Cl] + CuCl(C₂H₅) + HCl", "eV": {"r²SCAN+rVV10": 4.94, "HSE06-D3(BJ)": 5.06, "rev-vdW-DF2": 4.07, "RPBE": 2.58}, "agreement": "The 3 methods with dispersion agree on the sign, and span 0.99 eV, or 20% of r²SCAN+rVV10's value. RPBE, without dispersion, has the same sign as r²SCAN+rVV10."}, {"quantity": "energy of the whole removal from the bulk crystal", "definition": "[one Cu atom's share of the bulk crystal] + C₂H₆ → CuCl(C₂H₅) + HCl", "eV": {"r²SCAN+rVV10": 3.39, "HSE06-D3(BJ)": 3.46, "rev-vdW-DF2": 2.85, "RPBE": 1.86}, "agreement": "The 3 methods with dispersion agree on the sign, and span 0.61 eV, or 18% of r²SCAN+rVV10's value. RPBE, without dispersion, has the same sign as r²SCAN+rVV10."}], "notes": ["In 4 of the slabs the program warned of a lower magnetic state than the order that is kept.", "In the search for the surface with 1 C₂H₅ on its Cu atom and 1 Cl fewer, the learned potential met a form 0.62 eV below its own lowest, in which a ligand broke up or bonded to another atom than a metal's, and which DFT didn't calculate. That form was passed over, so the state may be metastable.", "In RPBE and rev-vdW-DF2 a slab has next to no gap where r²SCAN+rVV10 gives it one, so those values are less sure.", "HSE06-D3(BJ)'s values are less sure, since the program warned of the surface without its Cu atom and 2 Cl (lower energy magnetic state).", "rev-vdW-DF2's values are less sure, since the program warned of the starting surface, the surface with 1 C₂H₅ on its Cu atom and 1 Cl fewer, the surface without its Cu atom and 2 Cl and CuCl₂ (lower energy magnetic state, fractionally occupied shell).", "RPBE's values are less sure, since the program warned of the starting surface, the surface with 1 C₂H₅ on its Cu atom and 1 Cl fewer, the surface without its Cu atom and 2 Cl and CuCl₂ (lower energy magnetic state, changed orbitals)."], "states": {"about": "All of these are r²SCAN+rVV10's, unless a key names another method. An atom's number is its place in the cell, and a bonded neighbour is any atom within about 1.3 times the sum of the covalent radii. Atoms' moments are Hirshfeld's. A slab's gap and edges are those of the whole thin slab at its k-points, surface states and underside included, so they aren't the material's own. Where a molecule has no bound empty level, its LUMO is a state of its box. The dipole is the whole cell's, and is positive where its positive end is on top. Numbers differ from state to state. Positions are those of the reacting atom, its ligands and their bonded neighbours, or of the atoms around a vacancy, with the vacuum along +z.", "each": [{"state": "the starting surface", "formula": "Cu₃₀Cl₆₀", "bonded_neighbours_Å": {"Cu22": "Cl46 2.28, Cl54 2.28, Cl73 2.28, Cl81 2.28"}, "bonds_that_tie_it_to_the_surface_Å": {"Cu22": [2.28, 2.28, 2.28, 2.28]}, "bader_charges_e": {"Cu22": 1.01}, "moments_muB": {"cell": 30.0, "Cu22": 0.58, "sizes on the other Cu": "0.58 to 0.58"}, "gap_eV": {"r²SCAN+rVV10": 0.87, "HSE06-D3(BJ)": 2.53}, "band_edges_from_the_vacuum_eV": {"r²SCAN+rVV10": {"highest_filled": -7.12, "lowest_empty": -6.25}, "HSE06-D3(BJ)": {"highest_filled": -7.99, "lowest_empty": -5.46}}, "dipole_e_Å": 0.0, "positions_Å": "Cu22 5.84 7.99 13.11; Cl46 7.50 8.77 11.75; Cl54 5.40 6.21 11.75; Cl73 6.27 9.77 14.47; Cl81 4.18 7.21 14.47"}, {"state": "the surface with 1 C₂H₅ on its Cu atom and 1 Cl fewer", "formula": "Cu₃₀C₂H₅Cl₅₉", "other_starts_relaxed_by_dft_lie_higher_by_eV": [0.0, 0.02, 0.13], "bonded_neighbours_Å": {"Cu22": "C90 2.01, Cl72 2.19, Cl80 2.20, Cl46 2.33"}, "bonds_that_tie_it_to_the_surface_Å": {"Cu22": [2.19, 2.2, 2.33]}, "ligands'_bonds_to_metal_atoms_Å": ["C₂H₅: C90–Cu22 2.01"], "rise_from_its_starting_place_Å": 0.28, "bader_charges_e": {"Cu22": 0.88, "C90": -0.11, "sum over the ligands": 0.14}, "moments_muB": {"cell": 28.0, "Cu22": 0.0, "sizes on the other Cu": "0.26 to 0.58"}, "gap_eV": {"r²SCAN+rVV10": 0.14, "HSE06-D3(BJ)": 1.17}, "band_edges_from_the_vacuum_eV": {"r²SCAN+rVV10": {"highest_filled": -6.1, "lowest_empty": -5.96}, "HSE06-D3(BJ)": {"highest_filled": -6.41, "lowest_empty": -5.24}}, "dipole_e_Å": 0.33, "positions_Å": "Cu22 5.91 8.00 13.39; Cl46 7.48 8.77 11.85; Cl72 6.30 9.80 14.57; Cl80 5.29 6.40 12.01; C90 4.59 7.30 14.74; C91 4.66 7.78 16.14; H92 4.82 6.25 14.61; H93 3.69 7.60 14.18; H94 3.93 7.17 16.70; H95 4.37 8.83 16.26; H96 5.63 7.61 16.60"}, {"state": "C₂H₆", "formula": "C₂H₆", "bonded_neighbours_Å": {"H1": "C2 1.09"}, "bader_charges_e": {"H1": -0.02, "C2": 0.06}}, {"state": "HCl", "formula": "HCl", "bonded_neighbours_Å": {"H1": "Cl2 1.28"}, "bader_charges_e": {"H1": 0.29, "Cl2": -0.29}}, {"state": "the surface without its Cu atom and 2 Cl", "formula": "Cu₂₉Cl₅₈", "other_starts_relaxed_by_dft_lie_higher_by_eV": [0.18, 0.59], "bonded_neighbours_Å": {"Cl53": "Cu24 2.13, Cu10 2.65", "Cl45": "Cu18 2.13, Cu6 2.65", "Cu24": "Cl53 2.13, Cl84 2.23, Cl61 2.26, Cl81 2.55", "Cu18": "Cl45 2.13, Cl69 2.23, Cl39 2.26, Cl70 2.55", "Cu10": "Cl54 2.27, Cl51 2.28, Cl62 2.29, Cl59 2.32, Cl53 2.65", "Cu6": "Cl54 2.27, Cl51 2.28, Cl46 2.29, Cl43 2.32, Cl45 2.65"}, "moments_muB": {"cell": 29.0, "sizes on the other Cu": "0.57 to 0.59"}, "gap_eV": {"r²SCAN+rVV10": 0.5, "HSE06-D3(BJ)": 2.05}, "dipole_e_Å": 0.07, "positions_Å": "Cu6 9.26 7.32 13.03; Cu10 7.19 4.78 13.03; Cu18 7.91 10.75 12.78; Cu24 3.55 5.42 12.78; Cl45 7.45 8.87 11.88; Cl53 5.30 6.25 11.88"}, {"state": "CuCl(C₂H₅)", "formula": "CuC₂H₅Cl", "bonded_neighbours_Å": {"Cu1": "C3 1.90, Cl2 2.07"}, "bader_charges_e": {"Cu1": 0.66, "Cl2": -0.56, "C3": -0.19}, "moments_muB": {"molecule": 1.0, "Cu1": 0.49, "C3": 0.25, "Cl2": 0.14}, "homo_lumo_gap_eV": {"r²SCAN+rVV10": 1.27, "HSE06-D3(BJ)": 2.5}, "positions_Å": "Cu1 7.94 9.01 6.92; Cl2 6.03 8.61 6.23; C3 9.41 8.31 7.90; C4 9.02 7.55 9.13; H5 9.90 9.27 8.10; H6 9.98 7.72 7.18; H7 8.41 8.16 9.81; H8 9.91 7.23 9.69; H9 8.45 6.65 8.89"}, {"state": "CuCl₂", "formula": "CuCl₂", "bonded_neighbours_Å": {"Cu1": "Cl2 2.03, Cl3 2.03"}, "bader_charges_e": {"Cu1": 0.87, "Cl3": -0.43}, "moments_muB": {"molecule": 1.0, "Cu1": 0.49, "Cl2": 0.26, "Cl3": 0.26}}]}, "notes_on_the_results": {"doubts": ["In the surface with 1 C₂H₅ on its Cu atom and 1 Cl fewer Cu22 has lost its one unpaired spin, so it has gained or lost an electron, which the equation doesn't show.", "In the surface with 1 C₂H₅ on its Cu atom and 1 Cl fewer the gap has closed, or nearly, so electrons have probably moved in a way that this functional and cell describe poorly."]}, "run_times": ["r²SCAN+rVV10 relaxation in our DFT code, with the learned potential PET-MAD choosing the steps, 12 runs (87 to 96 atoms): 189 to 583 s each on 16 vCPUs (AMD EPYC).", "r²SCAN+rVV10 single point in our DFT code, with a search for lower electronic states, 12 runs (87 to 96 atoms): 120 to 295 s each on 16 vCPUs (AMD EPYC, Intel Xeon).", "search for low forms with the learned potential PET-MAD and D3(BJ), 5 runs (87 to 96 atoms): 1,309 to 1,837 s each on 16 vCPUs (AMD EPYC).", "search for low forms with the learned potential PET-MAD and D3(BJ) (90 atoms): 885 s on 32 vCPUs (Intel Xeon).", "rev-vdW-DF2 single point in our DFT code, with a search for lower electronic states, 4 runs (87 to 96 atoms): 92 to 280 s each on 16 vCPUs (AMD EPYC).", "RPBE single point in our DFT code, with a search for lower electronic states, 4 runs (87 to 96 atoms): 75 to 162 s each on 16 vCPUs (AMD EPYC).", "HSE06-D3(BJ) single point in our DFT code, with a search for lower electronic states, 4 runs (87 to 96 atoms): 19 to 39 s each on one H200.", "anneals by molecular dynamics, and relaxations with a learned potential, and not DFT, 3 runs (87 to 96 atoms): 73 to 114 s each on one shared H100.", "search for a molecule's low forms with the learned potential OrbMol-v2, 4 runs (2 to 9 atoms): 9 to 30 s each on 8 vCPUs (AMD EPYC, Intel Xeon).", "r²SCAN+rVV10 relaxation of a molecule in our DFT code, with the learned potential OrbMol-v2 choosing the steps, 4 runs (2 to 9 atoms): 13 to 217 s each on 16 vCPUs (AMD EPYC, Intel Xeon).", "r²SCAN+rVV10 single point of a molecule in our DFT code, with a search for lower electronic states, 4 runs (2 to 9 atoms): 37 to 87 s each on 8 vCPUs (AMD EPYC).", "rev-vdW-DF2 single point of a molecule in our DFT code, with a search for lower electronic states, 4 runs (2 to 9 atoms): 21 to 70 s each on 8 vCPUs (AMD EPYC).", "RPBE single point of a molecule in our DFT code, with a search for lower electronic states, 4 runs (2 to 9 atoms): 9 to 74 s each on 8 vCPUs (AMD EPYC).", "HSE06-D3(BJ) single point of a molecule in our DFT code, with a search for lower electronic states, 2 runs (2 to 8 atoms): 17 to 24 s each on 8 vCPUs (AMD EPYC).", "ωB97M-V single point of a molecule in our DFT code, with a search for lower electronic states, 2 runs (2 to 8 atoms): 60 to 65 s each on 8 vCPUs (AMD EPYC).", "HSE06-D3(BJ) single point of a molecule in our DFT code, with a search for lower electronic states (9 atoms): 75 s on 16 vCPUs (AMD EPYC).", "ωB97M-V single point of a molecule in our DFT code, with a search for lower electronic states (9 atoms): 164 s on 16 vCPUs (AMD EPYC).", "HSE06-D3(BJ) single point of a molecule in our DFT code, with a search for lower electronic states (3 atoms): 17 s on one H200.", "ωB97M-V single point of a molecule in our DFT code, with a search for lower electronic states (3 atoms): 19 s on one H200.", "r²SCAN+rVV10 single point of the bulk crystal in our DFT code, with a search for lower electronic states (3 atoms): 8 s on 16 vCPUs (AMD EPYC).", "rev-vdW-DF2 single point of the bulk crystal in our DFT code, with a search for lower electronic states (3 atoms): 7 s on 16 vCPUs (AMD EPYC).", "RPBE single point of the bulk crystal in our DFT code, with a search for lower electronic states (3 atoms): 7 s on 16 vCPUs (AMD EPYC).", "HSE06-D3(BJ) single point of the bulk crystal in our DFT code, with a search for lower electronic states (3 atoms): 12 s on one H100."]}